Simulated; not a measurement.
{"formula": "CaMnP2O7", "space_group": "P-1", "property": "magnetic ground state among collinear orders", "method": {"name": "r²SCAN+U (U = 1.7 eV on Mn)", "program": "dft", "known_error": "On oxides and halides with a U in our tests, it told rightly whether a magnet has a net moment or is an antiferromagnet in 158 of 184, missed measured ordered moments by 0.3 μB on average, and gave an order to 10 of 11 that really have none. Its competing phases and elements may have used any of our builds. Put on one zero, their energies agreed within 0.13 meV per atom in nine of ten, but about one magnetic run in fifty ended in another state."}, "notes": ["The moments are spins alone, and a site's is that within a sphere whose radius is about 0.4 of its atom's shortest bond.", "A label such as O1 counts that element's sites, in the structure's order.", "In our tests on oxides of divalent Mn or Ni, the gap in r²SCAN with a U was mostly too narrow, by up to 1.8 eV."], "caution": "Some of these results are doubtful; see the notes after them.", "values": {"magnetic_order": "antiferromagnetic", "kind_of_order_is_decided_in_this_method": true, "net_moment_μB_per_formula_unit": 0.0, "site_moments_μB": {"Mn": [4.3, -4.3], "O1": [0.03, -0.03]}, "list_of_orders": [{"order": "the ground state's order (spins opposed in none of the Mn–Mn pairs at 3.45 Å, none at 4.86 Å, all at 5.18 Å and all at 5.37 Å)", "energy_meV_per_magnetic_atom": -1.7}, {"order": "spins opposed in none of the Mn–Mn pairs at 3.45 Å, all at 4.86 Å, all at 5.18 Å and all at 5.37 Å", "energy_meV_per_magnetic_atom": -1.3}, {"order": "spins opposed in none of the Mn–Mn pairs at 3.45 Å, all at 4.86 Å, none at 5.18 Å and all at 5.37 Å", "energy_meV_per_magnetic_atom": -1.2}, {"order": "spins opposed in none of the Mn–Mn pairs at 3.45 Å, none at 4.86 Å, none at 5.18 Å and all at 5.37 Å", "energy_meV_per_magnetic_atom": -0.9}, {"order": "spins opposed in all of the Mn–Mn pairs at 3.45 Å, none at 4.86 Å, all at 5.18 Å and all at 5.37 Å", "energy_meV_per_magnetic_atom": -0.7}, {"order": "parallel spins", "energy_meV_per_magnetic_atom": 0}]}, "structure": {"cell": {"a": 6.633, "b": 6.605, "c": 6.549, "alpha": 83.14, "beta": 87.26, "gamma": 66.01}, "sites": [["Ca", "2i", 0.1869, 0.264, 0.371], ["Mn", "2i", 0.2329, 0.8952, 0.8499], ["P", "2i", 0.26, 0.7645, 0.3545], ["P", "2i", 0.3181, 0.3642, 0.8678], ["O", "2i", 0.1388, 0.945, 0.1788], ["O", "2i", 0.1427, 0.6184, 0.4337], ["O", "2i", 0.1439, 0.6007, 0.8678], ["O", "2i", 0.2583, 0.2099, 0.7543], ["O", "2i", 0.3109, 0.8816, 0.5201], ["O", "2i", 0.4141, 0.2575, 0.081], ["O", "2i", 0.4836, 0.5983, 0.263]], "relaxed_in": "r²SCAN+U (U = 1.7 eV on Mn)", "starting_structure": "a calculated one from the Materials Project"}, "ground_state": {"method": "r²SCAN+U", "program": "dft", "energy_above_hull_meV_per_atom": 0}, "notes_on_the_results": {"notes": ["By their coarse meshes of k-points, the list's energies can be several meV off.", "The crystal's relaxation moved far from the starting structure.", "Spins are parallel out to 4.86 Å, and opposed in all of the Mn–Mn pairs at 5.18 Å and in all at 5.37 Å. The spins form alternating (0 1 −1) layers, 4.2 Å apart.", "This is the lowest state found from 21 collinear starts. The list's distances and energies, per Mn, are from rougher runs with fewer k-points, on the structure relaxed from parallel spins. With the full k-points, and relaxed only where that promised a gain, this state lies 1.7 meV per Mn below parallel spins. Relaxing this order promised next to no gain, so its structure is the one to which the parallel start relaxed. The list leaves out further states, from −0.8 up."]}}